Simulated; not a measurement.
{"case": "W in place of Ti at the interface of TiC(111) on 4H-SiC(000-1)", "method": "The results below are calculated by density functional theory, and not measured. Each follows the name of its functional. The learned potential PET-MAD relaxed 26 starting structures. From its lowest, r²SCAN in our DFT code (PAW, 500 eV, Gaussian smearing of 0.1 eV) relaxed 2 to 0.02 eV/Å on a shifted 4×4 k-mesh, and gave the listed sites' values on 8×8. The slab has a dipole correction. Its two ends are held, at the distance that PET-MAD's relaxation or else the clean cell gave, unless r²SCAN's stress across it was over 0.3 GPa and so reset that. HSE06, also in our DFT code, ran on the whole cell at r²SCAN's structures. Its value is its difference from r²SCAN on 5×5, added to r²SCAN's. Taking that on 4×4 instead moves the energies and shifts that are given by up to 0.05 eV. For 2 of HSE06's sites our DFT code warned that a state with a gap or unpaired electrons might lie lower, which wasn't pursued. Band edges are the bulk crystal's in the same functional, placed in the cell by the potential at its atoms. For the lower density, only each region's lowest site, and any undistorted rival of a distorted one, were relaxed again by r²SCAN in a wider cell, with spin where they had it and values on 3×3. The meshes leave a change of under about 0.03 eV between the densities unresolved. A site has spin only where a moment is given. Nothing has spin–orbit coupling.", "check_against_measurements": "Too few measurements were found to check this method on compounds: r²SCAN missed 5 measured shifts of the barrier, all but one by hydrogen at an unknown density, by 0.06 eV (root mean square), against 0.14 eV for guessing no change. At contacts on Si and Ge the same method failed its checks of both segregation energies and shifts. No measurement tested a segregation or partition energy at a contact on a compound, which site is lowest, the barriers themselves, or any value in HSE06 or at the lower density.", "numerical_checks": "In 24 cases at contacts, r²SCAN single points in VASP came within 0.08 eV of our DFT code's for one segregation energy each and any shift, and a finer k-mesh moved those by up to 0.04 eV. A longer search found no lower site for that energy but for a form of Se in Si that only a dense sheet can take. A slab thinner by a fifth moved four dopants' energies at one contact by up to 0.07 eV from the semiconductor's interior and 0.13 eV from the metal's.", "limits": "This is one ordered interface at 0 K, with one dopant atom in each cell. It has no steps, dislocations, vacancies, clusters or second phases, which can dominate a real sample, and nothing tests whether so much of the dopant would dissolve.", "interface": "Calculated figures here are r²SCAN's, unless another method is named. TiC (rock salt, space group Fm-3m, with a = 4.33 Å before straining) is laid with its (111) face on 4H-SiC(000-1), and its [−1 0 1] direction along the semiconductor's [1 1 −2 0]. The semiconductor has r²SCAN's own lattice, and the contact is strained to fit it, by +0.6% both along that direction and across it. That leaves it under a mean tension of 2.2 GPa, which a relaxed film lacks. That stress lowers a dopant's energy inside the contact by about 0.07 eV for each 5 Å³ that it adds, and does the opposite for one that shrinks the crystal. This orientation was picked because it fits a small cell, and needn't be the one in which a real film grows. The 4H-SiC ends in a plane of 4 C. The next plane has 4 Ti, and the one over it 4 C. The bonds from the semiconductor to the contact, up to 1.2 times the sum of the covalent radii, are 12 C–Ti of 2.45 Å and 12 Si–Ti of 2.94 Å. The slab has 23 Å of the semiconductor under 16 Å of the contact. The contact's far face is held on the strained crystal's sites, and is bare. Hydrogen closes every bond of the semiconductor's far face. A thick or doped crystal would screen the semiconductor's polarisation, but this slab doesn't, so an electron's energy rises by 0.025 eV for each Å of depth. The learned potential PET-MAD searched over where the contact begins and how the two lie, and r²SCAN relaxed 3 of its lowest structures. The lowest of those was taken, with chemical potentials in the middle of their range. Short anneals with that potential then found no lower arrangement of the same atoms. The search may have missed a lower structure, and kept only abrupt ones, so any mixing or further reaction of the two crystals is left out. The structure wasn't compared with a measured one.", "definitions": "The segregation energy is that of the cell with W on the lowest site found at the interface, less that with it on the lowest found in one side's interior, both in place of Ti. It is negative where the dopant prefers the interface, which reaches from about 2.4 Å under the boundary to 3.9 Å over it. The boundary is the height at which 4H-SiC, below, meets TiC. The energies in sites count from that lowest site at the interface. Every cell is neutral and has one dopant, so in an interior too the dopants form a sheet. Its carriers can pass to the other side, 1 to 2 nm away, so that reference isn't a bulk crystal's at a set Fermi level. The shift is the doped cell's barrier for electrons less the clean cell's, from the electrostatic potential at the deep atoms of each side, so that it includes any band bending in the first 1 to 2 nm. The barrier for holes changes by as much the other way. A barrier lies between the Fermi level and a band edge of bulk 4H-SiC, and is negative where the Fermi level is in that band. W was also tried in place of Si, with DFT only where the potential put that near the lowest. Sites that replace different atoms are compared at the chemical potentials that the crystals SiC and TiC set. It wasn't tried in place of C or as an interstitial, where it may lie lower.", "warnings": ["Some of these results are doubtful; see the notes after them."], "dopant_density_in_1e14_per_cm2": 3.05, "segregation_energy_eV": {"from the interior of TiC": {"r2SCAN": 0.27, "HSE06": 0.26}}, "electron_barrier_shift_eV": {"r2SCAN": 0.12, "HSE06": 0.17}, "lowest_site_at_the_interface": {"relaxed_in": "r2SCAN", "place": "the third atomic layer of TiC", "sort": "in place of Ti", "height_over_the_boundary_A": 3.2, "neighbours": "6 C at 2.17 to 2.18 Å and 12 Ti at 2.96 to 3.08 Å", "replaces_atom": 57}, "barriers_eV": {"r2SCAN": {"clean": {"for electrons": 0.42, "for holes": 2.18}, "doped": {"for electrons": 0.54, "for holes": 2.06}}, "HSE06": {"clean": {"for electrons": 0.42, "for holes": 2.72}, "doped": {"for electrons": 0.59, "for holes": 2.55}}}, "at_a_lower_density_in_r2SCAN": {"dopant_density_in_1e14_per_cm2": 0.76, "segregation_energy_eV": {"from the interior of TiC": 0.39}, "electron_barrier_shift_eV": 0.04, "neighbours_at_the_interface": "6 C at 2.15 to 2.20 Å and 12 Ti at 2.94 to 3.10 Å"}, "sites": [{"relaxed_in": "r2SCAN", "place": "the third atomic layer of TiC", "sort": "in place of Ti", "height_over_the_boundary_A": 3.2, "neighbours": "6 C at 2.17 to 2.18 Å and 12 Ti at 2.96 to 3.08 Å", "replaces_atom": 57, "counts_as_the_interface": true, "energy_eV": {"r2SCAN": 0.0, "HSE06": 0.0}, "electron_barrier_shift_eV": {"r2SCAN": 0.12, "HSE06": 0.17}}, {"relaxed_in": "r2SCAN", "place": "the interior of TiC", "sort": "in place of Ti", "height_over_the_boundary_A": 8.2, "neighbours": "6 C at 2.13 to 2.18 Å and 12 Ti at 3.06 to 3.09 Å", "replaces_atom": 106, "counts_as_the_interface": false, "energy_eV": {"r2SCAN": -0.27, "HSE06": -0.26}}], "change_in_an_electrons_potential_energy": {"about": "In r²SCAN, with the dopant on that lowest site: the median over the other atoms in slices of 4 Å, against the deep atoms of 4H-SiC.", "height_over_the_boundary_A": [-24, -22, -18, -15, -10, -5, -2, 2, 6, 10, 14, 17], "eV": [0.0, 0.0, 0.0, 0.0, 0.01, 0.01, 0.0, -0.19, -0.22, -0.12, -0.11, -0.1]}, "structures": {"about": "Cartesian positions in Å, both relaxed in r²SCAN. The doped one has the lowest site at the interface, and began from PET-MAD's relaxed structure. Atoms count from 1.", "cell": [[6.1552, 0.0, 0.0], [3.0776, 5.3306, 0.0], [0.0, 0.0, 55.5442]], "boundary_z": 32.15, "held_atoms": [6, 7, 14, 15, 22, 23, 30, 31, 33, 34, 35, 36, 118, 119, 125, 126, 132, 133, 139, 140], "clean": ["Si 9.221 5.322 15.537", "C 9.221 5.321 13.645", "Si 4.604 0.879 13.018", "C 4.604 0.879 11.133", "Si 3.065 1.767 10.498", "C 3.064 1.767 8.605", "Si 4.603 0.878 7.989", "C 4.605 0.880 16.171", "Si 7.683 2.657 15.537", "C 7.682 2.656 13.645", "Si 6.143 3.545 13.018", "C 6.142 3.544 11.133", "Si 4.604 4.432 10.498", "C 4.603 4.432 8.604", "Si 6.142 3.543 7.989", "C 6.144 3.545 16.171", "Si 6.144 5.322 15.537", "C 6.143 5.321 13.645", "Si 1.527 0.879 13.018", "C 1.526 0.879 11.133", "Si 6.142 1.767 10.498", "C 6.142 1.767 8.605", "Si 1.525 0.878 7.989", "C 1.528 0.880 16.171", "Si 4.605 2.657 15.537", "C 4.604 2.656 13.645", "Si 3.065 3.545 13.018", "C 3.065 3.544 11.133", "Si 7.681 4.432 10.498", "C 7.681 4.432 8.604", "Si 3.064 3.543 7.989", "C 3.066 3.545 16.171", "H 4.603 0.879 6.500", "H 6.142 3.544 6.500", "H 1.525 0.878 6.500", "H 3.064 3.544 6.500", "C 3.067 1.769 18.684", "Si 4.606 0.880 18.057", "C 4.606 4.434 18.684", "Si 6.145 3.545 18.056", "C 6.145 1.769 18.684", "Si 1.528 0.880 18.056", "C 7.683 4.434 18.684", "Si 3.067 3.545 18.057", "Si 9.224 5.324 25.614", "C 9.223 5.323 23.723", "Si 4.607 0.881 23.095", "C 4.606 0.881 21.210", "Si 3.068 1.769 20.576", "C 4.610 0.883 31.307", "Si 3.072 1.772 30.651", "C 3.070 1.770 28.759", "Si 4.608 0.882 28.135", "C 4.608 0.882 26.249", "Ti 7.701 2.667 32.985", "C 3.080 1.777 34.070", "Ti 6.160 3.555 35.390", "C 7.698 2.666 36.597", "Ti 4.620 4.443 37.843", "Si 7.685 2.658 25.614", "C 7.685 2.658 23.723", "Si 6.146 3.546 23.095", "C 6.145 3.546 21.210", "Si 4.606 4.434 20.576", "C 6.149 3.548 31.307", "Si 4.611 4.437 30.651", "C 4.608 4.436 28.759", "Si 6.147 3.547 28.135", "C 6.147 3.547 26.249", "Ti 9.239 5.333 32.985", "C 4.619 4.442 34.070", "Ti 4.621 0.890 35.390", "C 9.237 5.331 36.598", "Ti 3.081 1.778 37.843", "Si 6.146 5.324 25.614", "C 6.146 5.323 23.723", "Si 1.529 0.881 23.095", "C 1.529 0.881 21.210", "Si 6.145 1.769 20.576", "C 1.532 0.883 31.308", "Si 6.150 1.772 30.651", "C 6.147 1.770 28.759", "Si 1.531 0.882 28.135", "C 1.530 0.882 26.249", "Ti 4.623 2.668 32.985", "C 6.158 1.777 34.070", "Ti 3.082 3.555 35.390", "C 4.620 2.666 36.597", "Ti 7.697 4.443 37.843", "Si 4.608 2.658 25.614", "C 4.607 2.658 23.723", "Si 3.068 3.546 23.095", "C 3.068 3.546 21.210", "Si 7.684 4.434 20.576", "C 3.071 3.548 31.308", "Si 7.689 4.437 30.651", "C 7.686 4.436 28.759", "Si 3.070 3.547 28.135", "C 3.069 3.547 26.249", "Ti 6.162 5.333 32.985", "C 7.697 4.442 34.070", "Ti 1.543 0.890 35.390", "C 6.159 5.331 36.597", "Ti 6.159 1.778 37.843", "C 1.540 0.888 39.093", "Ti 4.616 2.664 40.321", "C 3.079 3.554 39.093", "Ti 6.155 5.329 40.321", "C 4.618 0.888 39.093", "Ti 7.694 2.664 40.321", "C 6.157 3.554 39.093", "Ti 9.232 5.329 40.321", "C 6.152 1.774 41.585", "Ti 3.070 3.548 42.807", "C 4.608 2.660 44.081", "Ti 7.678 4.432 45.299", "C 3.065 3.546 46.578", "Ti 6.136 5.319 47.799", "C 7.675 4.431 49.044", "C 7.691 4.440 41.585", "Ti 1.531 0.883 42.807", "C 6.147 5.325 44.081", "Ti 6.139 1.767 45.299", "C 1.526 0.881 46.578", "Ti 4.597 2.654 47.799", "C 6.136 1.766 49.044", "C 3.075 1.774 41.585", "Ti 6.147 3.548 42.807", "C 7.685 2.660 44.081", "Ti 4.600 4.432 45.299", "C 6.142 3.546 46.578", "Ti 9.214 5.319 47.799", "C 4.597 4.431 49.044", "C 4.614 4.440 41.585", "Ti 4.608 0.883 42.807", "C 9.224 5.325 44.081", "Ti 3.061 1.767 45.299", "C 4.604 0.881 46.577", "Ti 7.675 2.654 47.799", "C 3.059 1.766 49.044"], "doped": ["Si 9.223 5.323 15.518", "C 9.222 5.323 13.626", "Si 4.605 0.880 12.997", "C 4.604 0.879 11.112", "Si 3.065 1.768 10.476", "C 3.064 1.767 8.582", "Si 4.603 0.878 7.967", "C 4.607 0.881 16.153", "Si 7.684 2.658 15.518", "C 7.683 2.657 13.626", "Si 6.144 3.546 12.997", "C 6.143 3.545 11.112", "Si 4.604 4.433 10.476", "C 4.603 4.432 8.582", "Si 6.142 3.544 7.967", "C 6.146 3.547 16.153", "Si 6.145 5.323 15.518", "C 6.144 5.323 13.626", "Si 1.528 0.880 12.997", "C 1.527 0.879 11.112", "Si 6.143 1.768 10.476", "C 6.142 1.767 8.582", "Si 1.525 0.878 7.967", "C 1.529 0.881 16.153", "Si 4.607 2.658 15.518", "C 4.605 2.657 13.626", "Si 3.067 3.546 12.997", "C 3.066 3.545 11.112", "Si 7.682 4.433 10.476", "C 7.681 4.432 8.582", "Si 3.064 3.543 7.967", "C 3.068 3.547 16.153", "H 4.603 0.879 6.478", "H 6.142 3.544 6.478", "H 1.525 0.879 6.478", "H 3.064 3.544 6.478", "C 3.069 1.771 18.667", "Si 4.608 0.882 18.039", "C 4.608 4.436 18.667", "Si 6.147 3.547 18.039", "C 6.147 1.771 18.667", "Si 1.530 0.882 18.039", "C 7.686 4.436 18.667", "Si 3.069 3.547 18.039", "Si 9.227 5.326 25.599", "C 9.226 5.326 23.708", "Si 4.610 0.883 23.080", "C 4.609 0.883 21.194", "Si 3.070 1.771 20.559", "C 4.606 0.885 31.294", "Si 3.070 1.772 30.631", "C 3.073 1.773 28.740", "Si 4.612 0.884 28.121", "C 4.611 0.884 26.235", "Ti 7.680 2.651 32.978", "C 3.063 1.768 34.071", "W 6.140 3.544 35.338", "C 7.673 2.661 36.592", "Ti 4.604 4.437 37.846", "Si 7.688 2.661 25.600", "C 7.687 2.660 23.708", "Si 6.149 3.549 23.080", "C 6.148 3.548 21.195", "Si 4.609 4.437 20.559", "C 6.148 3.549 31.303", "Si 4.607 4.438 30.642", "C 4.612 4.438 28.748", "Si 6.150 3.550 28.122", "C 6.150 3.549 26.236", "Ti 9.213 5.318 33.009", "C 4.599 4.433 34.083", "Ti 4.608 0.877 35.372", "C 9.218 5.321 36.595", "Ti 3.065 1.769 37.816", "Si 6.149 5.326 25.600", "C 6.149 5.326 23.708", "Si 1.532 0.884 23.080", "C 1.531 0.883 21.194", "Si 6.148 1.771 20.559", "C 1.536 0.886 31.293", "Si 6.148 1.770 30.642", "C 6.150 1.773 28.748", "Si 1.534 0.884 28.121", "C 1.533 0.884 26.235", "Ti 4.594 2.651 32.975", "C 6.140 1.766 34.082", "Ti 3.063 3.551 35.373", "C 4.608 2.661 36.591", "Ti 7.683 4.435 37.844", "Si 4.611 2.661 25.600", "C 4.610 2.660 23.708", "Si 3.071 3.549 23.080", "C 3.070 3.548 21.194", "Si 7.687 4.437 20.559", "C 3.071 3.545 31.294", "Si 7.689 4.438 30.643", "C 7.689 4.438 28.749", "Si 3.073 3.550 28.121", "C 3.072 3.550 26.235", "Ti 6.136 5.324 32.978", "C 7.681 4.434 34.082", "Ti 1.516 0.875 35.368", "C 6.141 5.314 36.592", "Ti 6.144 1.769 37.846", "C 1.525 0.880 39.086", "Ti 4.605 2.658 40.324", "C 3.065 3.547 39.088", "Ti 6.146 5.327 40.325", "C 4.605 0.881 39.088", "Ti 7.687 2.659 40.325", "C 6.142 3.546 39.079", "Ti 9.223 5.325 40.323", "C 6.144 1.771 41.582", "Ti 3.066 3.548 42.814", "C 4.603 2.657 44.077", "Ti 7.677 4.433 45.302", "C 3.063 3.546 46.578", "Ti 6.136 5.320 47.799", "C 7.675 4.431 49.044", "C 7.681 4.435 41.580", "Ti 1.526 0.881 42.813", "C 6.142 5.324 44.079", "Ti 6.139 1.768 45.302", "C 1.524 0.880 46.576", "Ti 4.597 2.654 47.799", "C 6.136 1.766 49.044", "C 3.065 1.770 41.575", "Ti 6.143 3.547 42.811", "C 7.681 2.657 44.079", "Ti 4.600 4.433 45.303", "C 6.140 3.545 46.576", "Ti 9.214 5.320 47.799", "C 4.597 4.431 49.044", "C 4.605 4.435 41.583", "Ti 4.606 0.881 42.814", "C 9.219 5.323 44.076", "Ti 3.061 1.767 45.301", "C 4.602 0.880 46.578", "Ti 7.675 2.654 47.799", "C 3.059 1.766 49.044"]}, "notes_on_the_results": {"warnings": ["The clean cell has a built-in field, so its band edges are followed to the boundary, and in r²SCAN its barriers change by 0.02 eV for each Å by which that is placed differently.", "In r²SCAN W lies lower inside TiC than on any site that was found at the interface."]}, "run_times": ["r²SCAN relaxation in our DFT code, 4 runs (140 atoms): 115 to 271 s each on 16 vCPUs (AMD EPYC).", "search of the dopant's sites with the learned potential PET-MAD (140 atoms): 171 s on 16 vCPUs (AMD EPYC).", "r²SCAN single point in our DFT code, 9 runs (140 atoms): 85 to 409 s each on 16 vCPUs (AMD EPYC).", "HSE06 single point in our DFT code, 6 runs (140 atoms): 244 to 463 s each on 32 vCPUs (AMD EPYC).", "r²SCAN relaxation in our DFT code, 3 runs (560 atoms): 181 to 877 s each on 32 vCPUs (AMD EPYC).", "r²SCAN single point in our DFT code, 3 runs (560 atoms): 313 to 828 s each on 32 vCPUs (AMD EPYC).", "r²SCAN band edges of a bulk crystal in our DFT code, 2 runs (8 atoms): 7 s each on 16 vCPUs (AMD EPYC).", "HSE06 band edges of a bulk crystal in our DFT code (8 atoms): 13 s on 16 vCPUs (AMD EPYC)."]}